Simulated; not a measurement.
{"formula": "CaCuW2O8", "space_group": "P-1", "property": "orbital make-up of the electronic states", "method": {"name": "r²SCAN+U (U = 3 eV on Cu and 3 eV on W), with Löwdin's projections of the states", "program": "our DFT code", "known_error": "In our tests on eleven compounds of Cr to Ni, VASP's U, which acts on other orbitals than our DFT code's, gave the d states 1 to 9 points more of the valence edge, in one made the lowest empty state another band's, and moved the d states' centre up by up to 0.4 eV and the anion's p down by up to 0.6 in the five where those were compared, while another choice of orbitals often changes a share by 10 to 60% of itself."}, "notes": ["Our DFT code projects the states on free atoms' orbitals, made orthogonal by Löwdin's method, and our own script averages over energy, so counts and shares are approximate.", "A shell's centre is the mean energy of the middle 80% of its filled states, over all its element's atoms, and its marks are the means around their 10% and 90% points. Its count includes its share of the bonds, so a formally empty shell has one too.", "What a shell has below the lowest energy that is counted, as in the 2s bands of N, O and F, is left out, so its count can be short.", "Energies are from the valence-band top, and states are counted down to −12 eV. A shell may have gaps between its marks, so its centre is a mean and needn't be a level. Weight in a distant band can pull a mark far out, and the centre too.", "The U lowers the filled states of the shell that it acts on and raises the empty ones, so these figures depend on its size.", "The shares of the highest filled and the lowest empty state are means over any states that are degenerate with them. Those within 0.3 eV can differ, since a flatter band nearby can outweigh that state.", "The rest of the states lies in shells that aren't named, such as most elements' outer s, or in no orbital, as between the atoms. Most metals' empty p shells aren't projected on, so their neighbours' counts and shares take in part of that weight.", "The empty d shell of Ca is projected on for the shares, and not for the counts.", "The d shell of Ca is wide enough to take in part of the neighbours' states, so its weight in the filled states can be too high.", "These states are calculated without spin–orbit coupling, which would split W 5d.", "The remaining notes are on the crystal's structure and ground state.", "In our tests on ten oxides and oxychlorides of divalent Cu, the gap in r²SCAN with a U missed measured ones by 0.4 eV on average, and was from 1.0 too narrow to 0.4 too wide.", "r²SCAN+U can choose the wrong magnetic order, or give one to a crystal that really has none."], "caution": "The crystal's structure or ground state is in some doubt; see the notes after the results.", "structure": {"cell": {"a": 4.867, "b": 5.945, "c": 6.105, "alpha": 68.47, "beta": 88.54, "gamma": 67.98}, "sites": [["Ca", "1a", 0, 0, 0], ["Cu", "1f", 0.5, 0, 0.5], ["W", "2i", 0.2449, 0.5191, 0.6725], ["O", "2i", 0.161, 0.2985, 0.4873], ["O", "2i", 0.2023, 0.3034, 0.9446], ["O", "2i", 0.2851, 0.7813, 0.7332], ["O", "2i", 0.3571, 0.6995, 0.3235]], "relaxed_in": "r²SCAN+U (U = 3 eV on Cu and 3 eV on W)", "starting_structure": "a calculated one from the Alexandria database"}, "values": {"filled_shells": {"Cu 3d": {"electrons_per_atom": 9.2, "centre_eV": -3.17, "lower_mark_eV": -5.2, "upper_mark_eV": -1.4}, "W 5d": {"electrons_per_atom": 3.0, "centre_eV": -4.0, "lower_mark_eV": -5.5, "upper_mark_eV": -2.1}, "O 2p": {"electrons_per_atom": 4.9, "centre_eV": -2.43, "lower_mark_eV": -5.0, "upper_mark_eV": -0.6}}, "shares_within_0.3_eV_of_the_valence_band_top_percent": {"O 2p": 86, "Cu 3d": 10, "W 5d": 1, "Ca 3d": 1, "the rest": 2}, "shares_within_0.3_eV_of_the_conduction_band_bottom_percent": {"Cu 3d": 62, "O 2p": 23, "W 5d": 8, "the rest": 7}, "shares_of_the_highest_filled_state_percent": {"O 2p": 81, "Cu 3d": 14, "W 5d": 1, "the rest": 3}, "shares_of_the_lowest_empty_state_percent": {"Cu 3d": 64, "O 2p": 19, "W 5d": 9, "Ca 3d": 1, "the rest": 8}}, "ground_state": {"method": "r²SCAN+U", "program": "our DFT code", "energy_above_hull_meV_per_atom": 36, "magnetic_order": "antiferromagnetic"}, "notes_on_the_results": {"notes": ["The remaining notes are on the crystal's structure and ground state.", "The electrons with a U may settle in several states, and this is the lowest that a search found in this cell."]}, "run_times": {"this_property": ["Our DFT code, r²SCAN+U single point with density of states, 2 runs (24 atoms, 75 k-points, 700-point k-mesh for the density of states, spin-polarised): 3.1 to 3.4 min each on 16 vCPUs (AMD EPYC).", "Of these, the runs added for the analysis of the shells (methods run: r²SCAN+U) used 54 vCPU-minutes.", "Of these, the runs added for the analysis of the band edges (methods run: r²SCAN+U) used 50 vCPU-minutes.", "A calculation may also rest on runs that weren't added for it."]}}